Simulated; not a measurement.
{"material": "amorphous SiO₂/largely crystalline HfO₂ with an oxide layer of 75% Dy and 25% Rb", "family": "dipole layers between amorphous silica and largely crystalline hafnia", "design": {"dopant": "Rb", "codopant": "Dy", "share": 75}, "added_cations_1e14_per_cm2": {"Dy": 5.44, "Rb": 1.81}, "method": "Learned potentials made this structure. NEP89 quenched the two films, and PET-MAD relaxed them, and then, with every mass set to 25 u, melted the middle of the stack at 5000 K, held it at 3200 K for 4.5 ps, cooled it to 1400 K in 9 ps and then to 100 K, and relaxed it. r²SCAN in our DFT code at 500 eV (PAW, Γ point, dipole correction) then relaxed it for up to 12 steps, towards 0.12 eV/Å. Atoms tagged 0 stayed where the potentials put them, and those tagged 2 moved as one body. The undoped stacks' and crystalline oxides' values were calculated beforehand in our DFT code, with the same PAW files. A threshold shift is the vacuum step of a blank, which is the same stack with a layer of HfO₂, less this stack's. The learned potential is poor for open 4f shells, so it melted Y in place of Dy, and only the DFT relaxation tells the two apart. There Dy is trivalent, with its 4f electrons held in the core, so their levels are left out of the gap.", "check_against_measurements": "This method missed its check: for six elements, differences between mean shifts were 0.32 V off, where 0.25 was allowed and predicting no change gives 0.44. That supports a large change's direction, and not its size. The other quantities are unchecked. Measured with Dy alone, in other stacks: about −0.25 V from a 1 nm cap, of which an unknown share reached the interface (Van Elshocht et al., Journal of Vacuum Science and Technology B 27, 209, 2009). No measured shift was compared for Rb.", "limits": "There is no silicon channel, gate metal or fixed charge, and the layer was put at the interface by hand. The potentials have no explicit long-range electrostatics. PET-MAD's energies favour large dipoles more than r²SCAN's do, so it probably exaggerates differences between layers. The slab's free faces can set its gap. The melt's height is fixed by an assumed volume for each oxide, which the added thickness mostly repeats.", "note": "This is one small glass. Its step scatters from glass to glass by 0.6 to 1.2 V, depending on the layer, so only the mean of many is a prediction. A state's shares are as our DFT code divides it among the atoms, and another division would give other shares.", "caution": "Some of these results are doubtful; see the notes after them.", "zero_of_the_shifts": "The blank only adds HfO₂ to HfO₂, which should shift nothing, yet its vacuum step lies 0.26 ± 0.05 V from that of the stack with no layer, for an unknown cause. So the zero of these shifts is unsure by about that much, and those from the blank were mostly more negative than the measured ones.", "threshold_shift_of_all_cells_V": {"mean": -0.789, "standard_error": 0.092, "cells": 127, "mean_from_the_stack_with_no_layer": -0.521}, "r2SCAN": {"vacuum_step_hafnia_less_silica_eV": -1.841, "slab_gap_eV": 4.266, "highest_filled_state_shares": {"O": 0.95, "Si": 0.04, "Hf": 0.0, "Dy": 0.01, "Rb": 0.0}, "lowest_empty_state_shares": {"O": 0.39, "Si": 0.0, "Hf": 0.6, "Dy": 0.0, "Rb": 0.0}, "threshold_shift_V": -0.054, "largest_force_left_eV_per_angstrom": 0.056, "dopants": {"Dy": {"effective_coordination_number": 5.62, "oxygen_bond_angstrom": 2.249, "share_of_its_oxygens_on_Si": 0.64, "share_of_its_oxygens_on_Hf": 0.46}, "Rb": {"effective_coordination_number": 7.02, "oxygen_bond_angstrom": 3.09, "share_of_its_oxygens_on_Si": 0.94, "share_of_its_oxygens_on_Hf": 0.12}}, "Si_O_Si_bridges": 39, "oxygens_on_one_Si": 18, "O_O_bonds": 0}, "structure_from_the_learned_potentials": {"cell_angstrom": [10.5, 10.5, 29.0], "elements": "O O O O Si Si O Si Si Si Si O O Si O O O O Si O O O Si O O O Si Si O Si Si Si Si O O O O Si O O O Si O Si O O O O Si O O O O O O Si Si O Si O O O O O Si O O O O Si O O Hf O O O O O O O O O O O O O O Hf O Hf O Hf O O Hf O O O O O Hf Hf O Hf O O O O O Hf O Hf Hf Hf O Hf O Hf O Hf O O O O O O Hf Hf Hf O Hf O O O Hf Hf Hf O O O O Hf Hf O Dy O O O Rb Dy O O O O O Dy Rb Dy O Dy O Dy", "tags": "111001101011111101001001001001000101011101111011100000110100111010100101112111121122211222112212121121212222222112221212121211122212112121121112111111111111111111", "positions_angstrom": [[1.616, 3.747, 10.822], [2.668, 6.228, 12.765], [1.189, 6.349, 10.56], [1.158, 9.436, 7.138], [10.282, 9.322, 7.945], [7.355, 5.328, 13.78], [3.099, 0.086, 13.045], [3.871, 9.848, 6.453], [0.838, 3.124, 12.138], [7.702, 5.45, 6.404], [3.541, 0.308, 9.329], [4.266, 6.155, 15.427], [10.236, 4.585, 9.153], [2.467, 6.953, 11.376], [2.414, 8.594, 11.619], [1.77, 3.413, 13.447], [6.388, 6.367, 6.205], [4.929, 1.292, 15.251], [8.786, 3.986, 8.797], [4.925, 8.612, 6.283], [9.843, 3.753, 12.084], [4.45, 1.598, 8.774], [5.206, 7.167, 6.966], [4.961, 8.618, 12.668], [5.641, 7.363, 8.531], [8.546, 9.056, 5.365], [5.191, 4.886, 15.692], [4.771, 2.083, 7.261], [7.656, 3.997, 5.67], [1.177, 4.92, 9.766], [1.164, 9.407, 5.527], [3.706, 4.853, 7.861], [9.131, 0.048, 5.768], [4.849, 4.996, 9.122], [3.899, 6.18, 6.925], [8.043, 3.492, 10.124], [9.299, 10.493, 7.397], [8.27, 3.562, 11.731], [3.709, 6.881, 10.355], [6.147, 4.366, 14.404], [9.624, 7.906, 7.484], [6.353, 7.769, 12.416], [8.945, 8.222, 14.928], [8.728, 9.296, 13.674], [4.375, 10.143, 10.618], [0.422, 7.996, 5.119], [2.162, 0.755, 9.934], [6.172, 6.896, 11.032], [5.161, 6.51, 9.8], [3.931, 3.467, 7.029], [6.352, 2.299, 7.129], [4.395, 0.877, 6.218], [0.125, 0.099, 5.061], [2.744, 9.601, 5.268], [10.141, 9.612, 13.027], [4.06, 2.192, 16.262], [9.46, 7.758, 5.849], [7.627, 8.772, 12.54], [7.792, 2.586, 6.475], [8.871, 6.288, 5.628], [7.585, 4.95, 12.233], [7.439, 2.382, 12.408], [6.623, 6.783, 13.701], [8.246, 1.367, 5.486], [3.761, 9.55, 12.023], [8.867, 2.793, 7.686], [0.647, 1.544, 12.267], [2.251, 5.004, 8.56], [7.91, 5.144, 8.01], [8.572, 7.983, 16.498], [3.472, 9.816, 8.041], [10.344, 9.363, 9.514], [1.824, 2.373, 18.405], [7.454, 9.172, 16.794], [1.433, 9.49, 23.936], [2.449, 1.991, 16.292], [8.11, 6.49, 16.854], [8.467, 4.213, 18.135], [5.123, 6.336, 19.068], [6.675, 5.992, 23.939], [3.099, 9.495, 20.391], [6.126, 4.087, 19.564], [1.747, 7.739, 22.119], [9.49, 9.495, 23.886], [9.487, 5.999, 23.894], [0.883, 10.087, 15.918], [0.275, 9.411, 19.668], [5.528, 0.742, 23.507], [4.277, 4.249, 21.926], [8.119, 5.995, 22.417], [0.269, 0.973, 18.035], [3.813, 7.754, 19.65], [4.277, 0.742, 21.921], [7.003, 4.244, 22.123], [7.044, 5.779, 18.54], [7.002, 0.743, 22.123], [2.929, 5.981, 20.296], [4.233, 6.002, 23.884], [8.369, 5.802, 20.274], [7.908, 2.499, 16.193], [5.531, 4.243, 23.511], [4.176, 0.598, 19.7], [7.001, 7.744, 22.125], [4.23, 4.435, 19.771], [1.75, 0.742, 22.119], [9.53, 0.743, 21.933], [9.489, 2.493, 23.888], [6.676, 9.494, 23.939], [1.748, 4.246, 22.113], [2.865, 9.491, 22.403], [4.234, 9.494, 23.876], [9.698, 0.804, 19.818], [1.234, 9.562, 17.813], [0.285, 0.741, 23.514], [9.529, 4.246, 21.934], [5.527, 7.743, 23.511], [9.834, 8.361, 17.546], [0.285, 4.242, 23.514], [4.999, 9.176, 18.724], [0.283, 7.74, 23.517], [0.18, 6.12, 19.35], [1.432, 5.988, 23.937], [8.344, 9.626, 20.325], [1.432, 2.495, 23.93], [4.043, 3.712, 15.586], [3.268, 2.482, 20.112], [9.481, 4.005, 16.209], [2.868, 5.993, 22.406], [8.117, 9.494, 22.415], [4.235, 2.494, 23.875], [9.711, 4.133, 19.778], [6.676, 2.493, 23.935], [8.106, 0.138, 14.408], [0.529, 2.474, 20.042], [8.12, 2.493, 22.413], [9.461, 7.776, 19.768], [2.866, 2.495, 22.401], [6.105, 0.832, 19.547], [8.45, 2.51, 20.23], [9.53, 7.74, 21.933], [0.388, 3.884, 17.949], [1.527, 5.76, 17.926], [6.979, 9.641, 18.738], [4.277, 7.742, 21.923], [0.733, 10.147, 11.189], [2.671, 0.416, 18.336], [2.365, 7.726, 18.106], [8.657, 4.964, 14.645], [4.494, 2.928, 11.266], [9.302, 0.618, 16.291], [8.302, 0.692, 18.264], [7.547, 7.723, 19.049], [6.05, 4.726, 17.014], [4.665, 2.145, 17.77], [2.879, 4.301, 18.212], [2.428, 5.169, 14.562], [4.693, 8.877, 15.638], [6.836, 1.917, 14.386], [10.352, 2.416, 15.432], [6.901, 2.524, 18.291], [0.855, 5.544, 16.074], [1.516, 1.132, 14.369]]}, "structure_after_r2SCAN": {"cell_angstrom": [10.5, 10.5, 29.0], "elements": "O O O O Si Si O Si Si Si Si O O Si O O O O Si O O O Si O O O Si Si O Si Si Si Si O O O O Si O O O Si O Si O O O O Si O O O O O O Si Si O Si O O O O O Si O O O O Si O O Hf O O O O O O O O O O O O O O Hf O Hf O Hf O O Hf O O O O O Hf Hf O Hf O O O O O Hf O Hf Hf Hf O Hf O Hf O Hf O O O O O O Hf Hf Hf O Hf O O O Hf Hf Hf O O O O Hf Hf O Dy O O O Rb Dy O O O O O Dy Rb Dy O Dy O Dy", "tags": "111001101011111101001001001001000101011101111011100000110100111010100101112111121122211222112212121121212222222112221212121211122212112121121112111111111111111111", "positions_angstrom": [[1.578, 3.757, 10.814], [2.545, 6.233, 12.778], [1.164, 6.365, 10.52], [1.158, 9.436, 7.138], [10.282, 9.322, 7.945], [7.195, 5.263, 13.732], [3.0, 0.028, 13.002], [3.871, 9.848, 6.453], [0.757, 3.117, 12.092], [7.702, 5.45, 6.404], [3.542, 0.316, 9.317], [4.071, 6.022, 15.41], [10.228, 4.592, 9.135], [2.441, 6.923, 11.359], [2.421, 8.567, 11.536], [1.658, 3.332, 13.428], [6.388, 6.367, 6.205], [4.807, 1.159, 15.239], [8.786, 3.986, 8.797], [4.925, 8.612, 6.283], [9.79, 3.811, 12.08], [4.45, 1.598, 8.774], [5.206, 7.167, 6.966], [4.962, 8.626, 12.613], [5.641, 7.363, 8.531], [8.546, 9.056, 5.365], [4.987, 4.734, 15.598], [4.771, 2.083, 7.261], [7.656, 3.997, 5.67], [1.161, 4.929, 9.745], [1.164, 9.407, 5.527], [3.706, 4.853, 7.861], [9.131, 0.048, 5.768], [4.869, 4.971, 9.092], [3.899, 6.18, 6.925], [8.041, 3.467, 10.109], [9.299, 10.493, 7.397], [8.228, 3.545, 11.717], [3.724, 6.768, 10.404], [5.965, 4.299, 14.303], [9.624, 7.906, 7.484], [6.331, 7.731, 12.363], [8.822, 8.157, 14.851], [8.672, 9.244, 13.604], [4.375, 10.163, 10.607], [0.422, 7.996, 5.119], [2.154, 0.742, 9.924], [6.183, 6.862, 10.992], [5.167, 6.475, 9.777], [3.931, 3.467, 7.029], [6.352, 2.299, 7.129], [4.395, 0.877, 6.218], [0.125, 0.099, 5.061], [2.744, 9.601, 5.268], [10.121, 9.66, 13.073], [3.849, 2.062, 16.163], [9.46, 7.758, 5.849], [7.659, 8.661, 12.435], [7.792, 2.586, 6.475], [8.871, 6.288, 5.628], [7.462, 4.9, 12.19], [7.44, 2.336, 12.387], [6.508, 6.743, 13.664], [8.246, 1.367, 5.486], [3.737, 9.54, 11.979], [8.867, 2.793, 7.686], [0.515, 1.542, 12.149], [2.251, 5.004, 8.56], [7.91, 5.144, 8.01], [8.329, 7.871, 16.382], [3.472, 9.816, 8.041], [10.329, 9.348, 9.516], [1.585, 2.227, 18.282], [7.248, 9.094, 16.667], [1.138, 9.341, 23.811], [2.244, 1.829, 16.176], [7.732, 6.414, 16.682], [8.222, 4.107, 18.012], [4.85, 6.184, 18.94], [6.38, 5.843, 23.814], [2.81, 9.342, 20.264], [5.869, 3.957, 19.469], [1.452, 7.591, 21.994], [9.196, 9.346, 23.761], [9.192, 5.85, 23.768], [0.649, 9.954, 15.855], [-0.014, 9.276, 19.569], [5.233, 0.594, 23.382], [3.983, 4.101, 21.801], [7.825, 5.847, 22.292], [0.026, 0.832, 17.944], [3.552, 7.612, 19.536], [3.982, 0.594, 21.796], [6.708, 4.096, 21.998], [6.77, 5.654, 18.414], [6.707, 0.595, 21.998], [2.648, 5.83, 20.155], [3.938, 5.853, 23.759], [8.073, 5.664, 20.153], [7.719, 2.365, 16.099], [5.237, 4.095, 23.386], [3.917, 0.449, 19.588], [6.707, 7.595, 22.0], [3.972, 4.279, 19.639], [1.456, 0.594, 21.994], [9.235, 0.595, 21.808], [9.194, 2.345, 23.763], [6.381, 9.345, 23.814], [1.453, 4.097, 21.988], [2.57, 9.343, 22.278], [3.94, 9.346, 23.751], [9.434, 0.672, 19.707], [0.986, 9.416, 17.727], [-0.01, 0.593, 23.389], [9.234, 4.097, 21.809], [5.232, 7.594, 23.386], [9.581, 8.178, 17.462], [-0.009, 4.094, 23.39], [4.747, 9.032, 18.638], [-0.012, 7.592, 23.392], [-0.101, 5.972, 19.272], [1.137, 5.84, 23.812], [8.049, 9.486, 20.207], [1.137, 2.347, 23.805], [3.846, 3.559, 15.435], [2.98, 2.334, 19.999], [9.292, 3.857, 16.131], [2.573, 5.845, 22.281], [7.823, 9.345, 22.29], [3.94, 2.346, 23.75], [9.434, 3.99, 19.671], [6.381, 2.345, 23.81], [7.935, 0.043, 14.296], [0.254, 2.334, 19.939], [7.825, 2.345, 22.288], [9.184, 7.636, 19.645], [2.572, 2.346, 22.276], [5.841, 0.701, 19.419], [8.16, 2.375, 20.104], [9.235, 7.592, 21.808], [0.143, 3.743, 17.864], [1.278, 5.626, 17.876], [6.724, 9.521, 18.611], [3.982, 7.593, 21.798], [0.738, 10.118, 11.168], [2.424, 0.268, 18.221], [2.107, 7.586, 18.004], [8.483, 4.86, 14.597], [4.434, 2.976, 11.261], [9.071, 0.475, 16.21], [8.055, 0.568, 18.16], [7.278, 7.595, 18.917], [5.812, 4.497, 16.93], [4.378, 2.057, 17.705], [2.628, 4.159, 18.075], [2.226, 5.107, 14.527], [4.499, 8.743, 15.504], [6.679, 1.815, 14.294], [10.154, 2.268, 15.346], [6.641, 2.406, 18.173], [0.625, 5.424, 16.019], [1.261, 1.0, 14.279]]}, "notes_on_the_results": {"known_limit": "Where our DFT code holds a lanthanide's 4f shell in the core, it uses pslibrary's PAW files with an added f projector. That projector was set by agreement with VASP, so a repeat in VASP isn't wholly independent. "}, "run_times": ["melt and quench of 2 cells with the learned potential PET-MAD, 64 runs (162 atoms): 2,013 to 7,165 s each on 4 vCPUs (AMD EPYC, Intel Xeon).", "r²SCAN relaxation in our DFT code, 127 runs (162 atoms): 134 to 1,082 s each on 16 vCPUs (AMD EPYC, Intel Xeon).", "HSE06 single point in our DFT code, 4 runs (162 atoms): 441 to 840 s each on 16 vCPUs (AMD EPYC, Intel Xeon)."]}